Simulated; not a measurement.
{"formula": "YScP", "space_group": "I4/mmm", "property": "magnetic ground state among collinear orders", "method": {"name": "r²SCAN", "program": "dft", "known_error": "On metals with no moment on V to Ni or in an f shell in our tests, it told rightly whether a magnet has a net moment or is an antiferromagnet in 4 of 7, gave moments to 7 of 18 that have no magnetic order, and made weak magnets' moments several times too large. Its competing phases and elements may have used any of our builds. Put on one zero, their energies agreed within 0.13 meV per atom in nine of ten, but about one magnetic run in fifty ended in another state."}, "notes": ["The moments are spins alone, and a site's is that within a sphere whose radius is about 0.4 of its atom's shortest bond.", "r²SCAN can give a metal moments that are too large, or that the real one lacks, and can choose the wrong order."], "caution": "Some of these results are doubtful; see the notes after them.", "structure": {"cell": {"a": 4.052, "c": 15.362}, "sites": [["Y", "4e", 0, 0, 0.1789], ["Sc", "4c", 0, 0.5, 0], ["P", "4e", 0, 0, 0.3725]], "relaxed_in": "r²SCAN", "starting_structure": "a calculated one from the Alexandria database"}, "values": {"magnetic_order": "ferromagnetic", "kind_of_order_is_decided_in_this_method": true, "net_moment_μB_per_formula_unit": 1.14, "magnetisation_T": 0.21, "site_moments_μB": {"Y": 0.19, "Sc": 0.44}, "spin_polarisation_at_fermi_level_percent": -22, "list_of_orders": [{"order": "parallel spins", "energy_meV_per_magnetic_atom": 0}, {"order": "another order (0.1 μB on Y)", "energy_meV_per_magnetic_atom": 8.5}, {"order": "spins opposed in all of the other Sc–Sc pairs at 4.05 Å (0.1 μB on Y and 0.4 μB on only half of the Sc)", "energy_meV_per_magnetic_atom": 24}]}, "ground_state": {"method": "r²SCAN", "program": "dft", "energy_above_hull_meV_per_atom": 59}, "notes_on_the_results": {"notes": ["By their coarse meshes of k-points, the list's energies can be several meV off.", "The polarisation is averaged over about 0.1 eV, and is negative since it favours the minority spin.", "This is the lowest state found from 13 collinear starts. The list's distances and energies, per Sc, are from rougher runs with fewer k-points, on the structure relaxed from parallel spins. With the two compared states relaxed and with the full k-points, the best other state lies 4.6 meV per Sc higher. The list leaves out further states, from +30 up."]}}